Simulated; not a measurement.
{"formula": "O2F", "space_group": "Cm", "property": "refractive index and optical absorption", "method": {"name": "r²SCAN+rVV10 by independent particles, moved to HSE06's gap, without excitons, local fields, phonons or spin–orbit coupling", "program": "dft", "known_error": "We have no test on magnets, and in our tests on 54 other crystals with direct gaps over 1.2 eV, it missed the refractive index measured below the gap by 3% on average."}, "notes": ["The onsets rest on HSE06's gap, which is too narrow in such crystals, and leave out excitons, which lower a real edge and so take back much of that error, or reverse it. In our two tests, that gap lay 0.3 and 0.4 eV above the measured edge of absorption.", "The remaining notes are on the crystal's structure and ground state.", "Where the moments lie on non-metals, the gap in r²SCAN+rVV10 can be far narrower than a hybrid functional's.", "r²SCAN+rVV10 can choose the wrong magnetic order, or give one to a crystal that really has none."], "caution": "Some of these results are doubtful; see the notes after them.", "values": {"refractive_index_at_long_wavelengths": 1.68, "electronic_permittivity": 2.96, "refractive_index_at_589_nm": 1.73, "refractive_index_at_589_nm_by_polarisation": {"along b": 1.36, "at 10° from c": 1.48, "at 31° from a": 2.34}, "birefringence_at_long_wavelengths": 0.877, "birefringence_at_589_nm": 0.982, "abbe_number": 18, "onset_of_direct_absorption_at_1_per_μm_eV": 4.31, "onset_above_band_gap_eV": 0.59, "onset_of_direct_absorption_at_10_per_μm_eV": 4.78, "direct_absorption_at_589_nm_per_μm": 0, "efficiency_of_an_ideal_solar_cell_0.5_μm_thick_by_direct_absorption_percent": 0.0}, "structure": {"cell": {"a": 4.953, "b": 4.985, "c": 3.417, "beta": 111.38}, "sites": [["O", "2a", 0, 0, 0], ["O", "2a", 0.2096, 0, 0.9176], ["F", "2a", 0.5204, 0, 0.3638]], "relaxed_in": "r²SCAN+rVV10", "starting_structure": "a calculated one from the Alexandria database"}, "ground_state": {"method": "r²SCAN+rVV10", "program": "dft", "energy_above_hull_meV_per_atom": 4, "magnetic_order": "antiferromagnetic"}, "notes_on_the_results": {"notes": ["Every transition is moved up by 2.06 eV, which makes the least direct gap 3.90 eV, as in HSE06. The band gap in HSE06 is 3.72 eV, and without phonons nothing is absorbed between the two.", "The transition across r²SCAN+rVV10's least direct gap is forbidden or nearly so: its Kane energy 2|p|²/m is under 0.01 eV. The first transition at that point whose mean Kane energy is 1 eV or more lies 1.49 eV higher.", "Direct absorption that is under 1 per μm, but can still matter in a thick piece, begins at the least direct gap of 3.90 eV.", "Some polarisation reaches 1 per μm at 4.28 eV, and at 4.58 eV all of them do, a spread of 0.30 eV. The first polarisation lies along b and the last at 5° from c, 90° apart.", "Up to 11 eV, the mean ε₂, smoothed by 0.1 eV, has peaks of 7.0 at 5.0 eV, 5.5 at 5.8 eV and 3.4 at 10.7 eV.", "The mean indices, the absorption, its onsets and the efficiency are from n and k averaged over the three principal polarisations, whose permittivities are the eigenvalues of the complex tensor. The electronic permittivity is the mean of those eigenvalues in the static limit, and so needn't be the mean index squared.", "At photon energies where a polarisation has a negative ε₁ and an ε₂ under 0.05, it reflects light and hardly absorbs it, so its k counts as zero in the absorption, the onsets and the efficiency.", "The shift exceeds the gap that it corrects, so the strength of the absorption near the edge is uncertain. Where that absorption is strong, the index is uncertain too, even at long wavelengths. In a magnet one shift for all transitions is crude, and those within an ion's own shell, which colour many such crystals, are missing. Local fields, which are strong in a molecule or a molecular ion, would lower the index most along its bonds, and can halve the birefringence.", "The remaining notes are on the crystal's structure and ground state.", "The crystal's relaxation began in space group P1 with 6 atoms in the primitive cell, and ended within 0.03 Å of the higher symmetry of space group Cm."]}, "run_times": {"this_property": ["HSE06 single point with band energies (6 atoms, 96 k-points, bands at 1 k-point, spin-polarised): 19 s on 16 vCPUs (Intel Xeon).", "r²SCAN+rVV10 single point with independent-particle optics (6 atoms, 480 k-points, 240-point k-mesh for the optics, 37 bands, k·p interpolation between the k-points, spin-polarised): 22 s on 16 vCPUs (Intel Xeon).", "r²SCAN+rVV10 single point with independent-particle optics (6 atoms, 480 k-points, 1 k-point for the optics, 10 empty bands, spin-polarised): 25 s on 16 vCPUs (Intel Xeon).", "Together these used 18 vCPU-minutes."]}}